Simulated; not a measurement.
{"formula": "Co3RuAl4", "space_group": "P4/mmm", "property": "orbital make-up of the electronic states", "method": {"name": "r²SCAN, with Löwdin's projections of the states", "program": "our DFT code", "known_error": "In our tests on 61 crystals, our DFT code and VASP agreed within 0.05 eV on a centre and 1 point on a share nine times in ten, but another choice of orbitals often changes a share by 10 to 60% of itself, and typically moves a centre by 0.1 eV, or by 0.3 for an early metal's d and 0.7 for a metal's p."}, "notes": ["Our DFT code projects the states on free atoms' orbitals, made orthogonal by Löwdin's method, and our own script averages over energy, so counts and shares are approximate.", "A shell's centre is the mean energy of the middle 80% of its filled states, over all its element's atoms, and its marks are the means around their 10% and 90% points. Its count includes its share of the bonds, so a formally empty shell has one too.", "Energies are from the Fermi level, and states are counted down to −12 eV, or −17 for Al 3p. A shell may have gaps between its marks, so its centre is a mean and needn't be a level. Weight in a distant band can pull a mark far out, and the centre too.", "Densities of states are of both spins, and are converged to about 5%, except beside narrow peaks and in dips. Those at the Fermi level are averaged over about 0.1 eV, so beside a steep edge they take in its tail.", "The rest of the states lies in shells that aren't named, such as most elements' outer s, or in no orbital, as between the atoms. Most metals' empty p shells aren't projected on, so their neighbours' counts and shares take in part of that weight.", "The remaining notes are on the crystal's structure and ground state.", "r²SCAN puts the magnetic metals Cr, Fe and Co too low in energy beside many of their compounds, so one that has been made can seem unstable, most of all where that element is among its competing phases.", "r²SCAN can give a metal moments that are too large, or that the real one lacks, and can choose the wrong order."], "caution": "The crystal's structure or ground state is in some doubt; see the notes after the results.", "structure": {"cell": {"a": 2.887, "c": 11.433}, "sites": [["Co", "1a", 0, 0, 0], ["Co", "2g", 0, 0, 0.2428], ["Ru", "1b", 0, 0, 0.5], ["Al", "2h", 0.5, 0.5, 0.1227], ["Al", "2h", 0.5, 0.5, 0.3679]], "relaxed_in": "r²SCAN", "starting_structure": "a calculated one from the Alexandria database"}, "values": {"filled_shells": {"Co 3d": {"electrons_per_atom": 8.1, "centre_eV": -1.84, "lower_mark_eV": -3.8, "upper_mark_eV": -0.8}, "Ru 4d": {"electrons_per_atom": 7.7, "centre_eV": -2.3, "lower_mark_eV": -5.1, "upper_mark_eV": -0.5}, "Al 3p": {"electrons_per_atom": 2.2, "centre_eV": -4.15, "lower_mark_eV": -7.9, "upper_mark_eV": -1.3}}, "states_at_the_fermi_level_per_eV_per_atom": 0.24, "mean_states_per_eV_per_atom_in_ranges_from_the_fermi_level": {"−1.5 to 0 eV": 1.25, "−0.3 to 0 eV": 0.37, "0 to 0.3 eV": 0.24, "0 to 1.5 eV": 0.39}, "shares_at_the_fermi_level_percent": {"Co 3d": 42, "Ru 4d": 30, "Al 3p": 19, "the rest": 10}, "states_at_the_fermi_level_per_eV_per_atom_of_its_element": {"Co 3d": 0.27, "Ru 4d": 0.58, "Al 3p": 0.092}}, "ground_state": {"method": "r²SCAN", "program": "our DFT code", "energy_above_hull_meV_per_atom": 16, "magnetic_order": "antiferromagnetic"}, "notes_on_the_results": {"notes": ["Within 1.5 eV of the Fermi level the density of states, per eV and atom and averaged over about 0.1 eV, is highest (2.15) at −1.25 eV. It stays above half of that from −2.03 to −0.78 eV, which reaches beyond those 1.5 eV. Within 1.5 eV of the Fermi level it is lowest (0.23) at +0.25 eV.", "The remaining notes are on the crystal's structure and ground state.", "In its magnetic order, a distortion strains the crystal by up to 0.9%, which is averaged out in the structure that is given."]}, "run_times": {"this_property": ["Our DFT code, r²SCAN single point with density of states (16 atoms, 216 k-points, 1,584-point k-mesh for the density of states, spin-polarised): 92 s on 16 vCPUs (AMD EPYC)."]}}